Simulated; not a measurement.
{"formula": "La2Co2Si2C", "space_group": "C2/m", "property": "Bader charges", "method": {"name": "r²SCAN, with Bader's analysis of the density", "program": "our DFT code", "known_error": "In our tests on over 100 crystals, our DFT code's and VASP's mean charges of an element differed by 0.01 e in the median, and by about 0.3 e at most, in perchlorates, where our DFT code's match a calculation with all the electrons."}, "notes": ["A Bader charge is not an oxidation state: in a salt it's usually smaller, and in an alloy it also counts how the atoms share the space.", "Our own script averages the atoms' charges, and gives any maximum of the density on a bond between two like atoms of a non-metal or metalloid to those atoms.", "Electrons between the atoms, as in an electride, count as an atom's unless the density has a maximum there.", "The remaining notes are on the crystal's structure and ground state.", "r²SCAN puts the magnetic metals Cr, Fe and Co too low in energy beside many of their compounds, so one that has been made can seem unstable, most of all where that element is among its competing phases.", "r²SCAN can give a metal moments that are too large, or that the real one lacks, and can choose the wrong order."], "structure": {"cell": {"a": 10.983, "b": 3.981, "c": 7.098, "beta": 126.91}, "sites": [["La", "4i", 0.4406, 0, 0.6902], ["Co", "4i", 0.1847, 0, 0.0701], ["Si", "4i", 0.1921, 0, 0.7556], ["C", "2a", 0, 0, 0]], "relaxed_in": "r²SCAN", "starting_structure": "a calculated one from the Alexandria database"}, "values": {"mean_charges_e": {"La": 1.51, "Co": -0.34, "Si": -0.56, "C": -1.23}, "mean_basin_volumes_Å3": {"La": 21.4, "Co": 14.0, "Si": 20.3, "C": 12.8}}, "ground_state": {"method": "r²SCAN", "program": "our DFT code", "energy_above_hull_meV_per_atom": 9, "magnetic_order": "antiferromagnetic"}, "run_times": {"this_property": ["Our DFT code, r²SCAN single point with Bader charges (14 atoms, 480 k-points, spin-polarised): 79 s on 16 vCPUs (AMD EPYC)."]}}